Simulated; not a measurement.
{"material": "amorphous SiO₂/largely crystalline HfO₂ with an oxide layer of 75% Sr and 25% Al", "family": "dipole layers between amorphous silica and largely crystalline hafnia", "design": {"dopant": "Al", "codopant": "Sr", "share": 75}, "added_cations_1e14_per_cm2": {"Al": 1.81, "Sr": 5.44}, "method": "Learned potentials made this structure. NEP89 quenched the two films, and PET-MAD relaxed them, and then, with every mass set to 25 u, melted the middle of the stack at 5000 K, held it at 3200 K for 4.5 ps, cooled it to 1400 K in 9 ps and then to 100 K, and relaxed it. r²SCAN at 500 eV (PAW, Γ point, dipole correction) then relaxed it for up to 12 steps, towards 0.12 eV/Å. Atoms tagged 0 stayed where the potentials put them, and those tagged 2 moved as one body. The undoped stacks' and crystalline oxides' values were calculated beforehand in the DFT code, with the same PAW files. A threshold shift is the vacuum step of a blank, which is the same stack with a layer of HfO₂, less this stack's.", "check_against_measurements": "This method missed its check: for six elements, differences between mean shifts were 0.32 V off, where 0.25 was allowed and predicting no change gives 0.44. That supports a large change's direction, and not its size. The other quantities are unchecked. Measured with Al alone, in other stacks: +40 mV for each 10¹⁴/cm² (Suarez-Segovia et al., IEEE Electron Device Letters), and +0.12 V for 0.56 nm of its oxide (Zheng et al., IEEE Transactions on Electron Devices, 2022). Measured with Sr alone, in other stacks: the most negative of five caps of unknown dose (Kirsch et al., Applied Physics Letters, 2008), whose shifts were 0.25 to 0.6 V in size (Sivasubramani et al., VLSI Symposium 2007).", "limits": "There is no silicon channel, gate metal or fixed charge, and the layer was put at the interface by hand. The potentials have no explicit long-range electrostatics. PET-MAD's energies favour large dipoles more than r²SCAN's do, so it probably exaggerates differences between layers. The slab's free faces can set its gap. The melt's height is fixed by an assumed volume for each oxide, which the added thickness mostly repeats.", "note": "This is one small glass. Its step scatters from glass to glass by 0.6 to 1.2 V, depending on the layer, so only the mean of many is a prediction. A state's shares are as the DFT code divides it among the atoms, and another division would give other shares.", "zero_of_the_shifts": "The blank only adds HfO₂ to HfO₂, which should shift nothing, yet its vacuum step lies 0.26 ± 0.05 V from that of the stack with no layer, for an unknown cause. So the zero of these shifts is unsure by about that much, and those from the blank were mostly more negative than the measured ones.", "threshold_shift_of_all_cells_V": {"mean": -0.864, "standard_error": 0.083, "cells": 128, "mean_from_the_stack_with_no_layer": -0.599}, "r2SCAN": {"vacuum_step_hafnia_less_silica_eV": -0.788, "slab_gap_eV": 4.332, "highest_filled_state_shares": {"Si": 0.0, "O": 0.93, "Hf": 0.04, "Sr": 0.03, "Al": 0.0}, "lowest_empty_state_shares": {"Si": 0.0, "O": 0.39, "Hf": 0.6, "Sr": 0.0, "Al": 0.0}, "threshold_shift_V": 0.167, "largest_force_left_eV_per_angstrom": 0.076, "dopants": {"Al": {"effective_coordination_number": 3.98, "oxygen_bond_angstrom": 1.771, "share_of_its_oxygens_on_Si": 0.5, "share_of_its_oxygens_on_Hf": 0.5}, "Sr": {"effective_coordination_number": 5.04, "oxygen_bond_angstrom": 2.527, "share_of_its_oxygens_on_Si": 0.43, "share_of_its_oxygens_on_Hf": 0.65}}, "Si_O_Si_bridges": 43, "oxygens_on_one_Si": 10, "O_O_bonds": 0}, "structure_from_the_learned_potentials": {"cell_angstrom": [10.5, 10.5, 29.0], "elements": "Si O O Si Si O O O O Si O O O Si O Si O Si O O O O Si O Si Si Si Si O O Si O O O Si Si Si Si O O O O Si O O O Si O O O O O O O O Si O O O O O O O O O Si O Si O Si O Si O O O Hf O O Hf O Hf Hf Hf O O Hf Hf O Hf O O O Hf O Hf O O O O O Hf Hf O O Hf O Hf O O O O O O Hf Hf O O Hf O O O O O Hf O Hf O O O Hf O Hf O O O Hf Hf O O Hf O O O O Sr O Sr Sr O O Al Sr O Sr O O O Al O Sr O", "tags": "01111010111010101101110001110011001101001000010100111111110111100010000121221121212121122221121111212221221111211112212212112222221221121211212111111111111111111", "positions_angstrom": [[6.169, 8.598, 8.48], [0.155, 1.073, 12.188], [9.902, 3.238, 9.759], [9.177, 0.688, 11.685], [6.561, 2.029, 13.01], [3.147, 6.063, 6.721], [3.85, 4.524, 11.179], [7.966, 6.501, 5.977], [5.478, 8.089, 9.928], [8.166, 8.209, 12.104], [6.641, 2.123, 14.608], [3.481, 0.656, 8.14], [5.994, 3.425, 12.351], [1.668, 5.991, 7.411], [6.587, 8.457, 12.344], [1.436, 3.488, 6.112], [1.812, 9.33, 13.286], [2.795, 3.36, 10.867], [7.749, 8.847, 8.671], [9.386, 4.535, 12.176], [5.148, 1.136, 10.143], [1.87, 7.783, 11.2], [9.06, 3.06, 6.457], [9.16, 4.525, 7.102], [2.323, 1.757, 8.328], [10.369, 4.317, 10.9], [5.014, 4.732, 12.328], [0.933, 7.19, 10.06], [2.502, 4.258, 5.098], [5.231, 5.897, 5.321], [8.894, 7.928, 9.322], [8.007, 1.595, 12.38], [0.892, 1.212, 8.85], [1.892, 6.64, 8.89], [5.459, 7.624, 11.516], [9.177, 5.611, 13.438], [6.396, 6.218, 6.464], [2.749, 8.796, 12.086], [6.425, 4.864, 7.402], [9.197, 1.808, 7.491], [5.778, 6.051, 11.749], [5.918, 7.503, 7.32], [6.14, 3.351, 6.825], [2.119, 2.193, 6.776], [5.834, 2.175, 7.894], [2.803, 2.962, 9.304], [3.899, 4.96, 5.748], [3.388, 10.072, 11.311], [10.445, 3.09, 5.517], [4.702, 3.563, 6.076], [8.898, 7.24, 13.149], [0.442, 0.651, 17.946], [0.114, 5.856, 10.453], [1.346, 3.821, 11.458], [4.092, 7.906, 12.418], [4.31, 0.887, 11.499], [3.229, 2.073, 11.732], [9.059, 0.8, 10.041], [7.493, 2.953, 5.942], [4.299, 4.931, 13.77], [8.253, 7.411, 10.699], [10.415, 8.417, 9.664], [7.858, 5.082, 14.198], [9.209, 6.753, 8.308], [0.376, 6.528, 6.49], [5.028, 0.92, 8.559], [8.91, 9.632, 12.096], [9.854, 1.72, 8.973], [5.696, 10.062, 8.059], [9.309, 6.097, 6.86], [1.32, 4.409, 7.471], [7.701, 8.395, 16.466], [7.402, 10.018, 22.084], [7.552, 8.662, 18.139], [2.149, 2.282, 23.849], [5.653, 3.654, 22.374], [7.372, 3.694, 18.575], [0.29, 8.575, 18.227], [3.904, 6.237, 23.477], [0.709, 5.729, 18.642], [2.152, 3.652, 22.376], [5.536, 4.603, 18.569], [9.152, 8.904, 22.377], [8.85, 9.534, 16.248], [5.655, 5.092, 23.9], [7.408, 2.026, 19.717], [0.226, 7.307, 19.748], [7.401, 7.492, 21.892], [0.404, 6.239, 23.477], [0.399, 7.491, 21.892], [9.152, 7.533, 23.85], [5.66, 8.687, 20.289], [2.157, 9.672, 18.4], [5.654, 10.342, 23.9], [2.219, 4.493, 17.8], [3.331, 0.833, 17.783], [8.881, 6.252, 19.534], [9.27, 3.396, 20.255], [2.149, 7.532, 23.852], [2.126, 8.254, 20.133], [2.151, 8.903, 22.378], [7.404, 6.239, 23.476], [3.897, 7.491, 21.893], [0.431, 3.251, 18.226], [0.402, 0.989, 23.474], [0.402, 10.016, 22.086], [0.526, 1.963, 19.777], [5.942, 6.318, 19.493], [9.221, 0.882, 19.978], [0.214, 0.714, 14.94], [0.398, 2.24, 21.89], [6.028, 5.127, 16.564], [2.566, 5.632, 16.244], [9.391, 4.512, 18.527], [7.386, 7.609, 19.853], [9.152, 10.342, 23.9], [3.896, 2.24, 21.891], [3.818, 1.977, 19.671], [0.404, 4.768, 22.087], [2.153, 10.341, 23.901], [2.197, 3.295, 20.166], [5.65, 2.284, 23.846], [3.616, 5.659, 18.886], [4.074, 7.387, 19.759], [2.155, 5.091, 23.902], [3.903, 0.99, 23.475], [9.15, 2.284, 23.846], [3.903, 4.767, 22.087], [5.65, 7.533, 23.848], [9.153, 3.654, 22.374], [5.629, 1.044, 19.641], [7.403, 0.99, 23.473], [3.902, 10.016, 22.087], [2.054, 9.544, 16.376], [4.093, 3.299, 18.02], [5.652, 8.904, 22.376], [1.823, 1.075, 16.13], [7.398, 2.243, 21.89], [5.494, 3.479, 20.287], [9.232, 10.08, 18.413], [9.154, 5.092, 23.9], [9.164, 8.74, 20.226], [7.403, 4.769, 22.084], [3.85, 8.521, 18.178], [5.538, 10.204, 17.652], [8.906, 4.257, 16.617], [4.445, 6.954, 15.477], [8.722, 1.833, 15.77], [6.235, 8.589, 15.888], [2.595, 1.375, 14.286], [1.229, 0.545, 13.476], [0.259, 8.137, 15.328], [8.348, 6.938, 16.266], [1.818, 4.294, 14.215], [2.139, 3.058, 16.29], [5.416, 0.886, 12.664], [2.155, 0.652, 19.978], [7.706, 5.318, 15.913], [7.781, 0.976, 17.923], [4.642, 3.16, 15.482], [0.043, 5.755, 14.261]]}, "structure_after_r2SCAN": {"cell_angstrom": [10.5, 10.5, 29.0], "elements": "Si O O Si Si O O O O Si O O O Si O Si O Si O O O O Si O Si Si Si Si O O Si O O O Si Si Si Si O O O O Si O O O Si O O O O O O O O Si O O O O O O O O O Si O Si O Si O Si O O O Hf O O Hf O Hf Hf Hf O O Hf Hf O Hf O O O Hf O Hf O O O O O Hf Hf O O Hf O Hf O O O O O O Hf Hf O O Hf O O O O O Hf O Hf O O O Hf O Hf O O O Hf Hf O O Hf O O O O Sr O Sr Sr O O Al Sr O Sr O O O Al O Sr O", "tags": "01111010111010101101110001110011001101001000010100111111110111100010000121221121212121122221121111212221221111211112212212112222221221121211212111111111111111111", "positions_angstrom": [[6.169, 8.598, 8.48], [0.218, 0.914, 12.203], [9.901, 3.225, 9.717], [9.246, 0.556, 11.662], [6.645, 1.913, 12.968], [3.147, 6.063, 6.721], [3.911, 4.441, 11.183], [7.966, 6.501, 5.977], [5.513, 8.048, 9.929], [8.207, 8.085, 12.11], [6.763, 1.944, 14.567], [3.481, 0.656, 8.14], [6.084, 3.319, 12.322], [1.668, 5.991, 7.411], [6.632, 8.346, 12.36], [1.436, 3.488, 6.112], [1.83, 9.117, 13.295], [2.829, 3.31, 10.864], [7.749, 8.847, 8.671], [9.373, 4.427, 12.102], [5.133, 1.101, 10.146], [1.914, 7.701, 11.181], [9.06, 3.06, 6.457], [9.16, 4.525, 7.102], [2.323, 1.757, 8.328], [10.395, 4.274, 10.866], [5.092, 4.622, 12.319], [0.93, 7.162, 10.065], [2.502, 4.258, 5.098], [5.231, 5.897, 5.321], [8.888, 7.918, 9.328], [8.075, 1.474, 12.328], [0.892, 1.212, 8.85], [1.892, 6.64, 8.89], [5.515, 7.526, 11.505], [9.22, 5.454, 13.397], [6.396, 6.218, 6.464], [2.8, 8.677, 12.09], [6.425, 4.864, 7.402], [9.197, 1.808, 7.491], [5.842, 5.95, 11.736], [5.918, 7.503, 7.32], [6.14, 3.351, 6.825], [2.119, 2.193, 6.776], [5.834, 2.175, 7.894], [2.833, 2.954, 9.292], [3.899, 4.96, 5.748], [3.402, 9.999, 11.356], [10.445, 3.09, 5.517], [4.702, 3.563, 6.076], [8.936, 7.081, 13.127], [0.65, 0.238, 17.924], [0.128, 5.817, 10.445], [1.367, 3.763, 11.423], [4.141, 7.791, 12.381], [4.316, 0.821, 11.515], [3.235, 2.014, 11.735], [9.113, 0.741, 10.027], [7.493, 2.953, 5.942], [4.383, 4.756, 13.772], [8.251, 7.332, 10.677], [10.409, 8.393, 9.693], [7.928, 4.888, 14.166], [9.209, 6.753, 8.308], [0.376, 6.528, 6.49], [5.028, 0.92, 8.559], [8.956, 9.507, 12.071], [9.854, 1.72, 8.973], [5.696, 10.062, 8.059], [9.309, 6.097, 6.86], [1.32, 4.409, 7.471], [7.903, 8.008, 16.434], [7.613, 9.555, 22.026], [7.73, 8.283, 18.098], [2.359, 1.82, 23.792], [5.863, 3.191, 22.317], [7.577, 3.258, 18.503], [0.506, 8.155, 18.156], [4.115, 5.774, 23.42], [0.894, 5.302, 18.628], [2.363, 3.19, 22.319], [5.742, 4.186, 18.524], [9.362, 8.441, 22.319], [9.062, 9.134, 16.209], [5.866, 4.629, 23.843], [7.593, 1.604, 19.665], [0.426, 6.897, 19.692], [7.611, 7.029, 21.835], [0.615, 5.776, 23.42], [0.61, 7.028, 21.835], [9.363, 7.071, 23.793], [5.864, 8.256, 20.237], [2.36, 9.274, 18.337], [5.864, 9.879, 23.842], [2.399, 4.122, 17.771], [3.52, 0.467, 17.734], [9.076, 5.838, 19.453], [9.47, 2.969, 20.19], [2.36, 7.069, 23.795], [2.335, 7.842, 20.068], [2.362, 8.44, 22.321], [7.614, 5.776, 23.419], [4.108, 7.028, 21.836], [0.616, 2.832, 18.156], [0.613, 0.527, 23.417], [0.613, 9.554, 22.029], [0.717, 1.546, 19.719], [6.146, 5.908, 19.422], [9.414, 0.454, 19.931], [0.335, 0.522, 14.971], [0.609, 1.778, 21.833], [6.197, 4.758, 16.545], [2.615, 5.347, 16.238], [9.575, 4.094, 18.465], [7.59, 7.19, 19.793], [9.363, 9.879, 23.843], [4.106, 1.778, 21.834], [4.015, 1.564, 19.607], [0.614, 4.305, 22.03], [2.364, 9.878, 23.843], [2.395, 2.879, 20.104], [5.86, 1.821, 23.788], [3.83, 5.268, 18.81], [4.287, 6.986, 19.7], [2.366, 4.628, 23.844], [4.113, 0.527, 23.418], [9.36, 1.821, 23.789], [4.113, 4.304, 22.029], [5.86, 7.07, 23.791], [9.363, 3.192, 22.317], [5.814, 0.619, 19.573], [7.614, 0.527, 23.416], [4.112, 9.554, 22.029], [2.263, 9.205, 16.308], [4.285, 2.914, 17.969], [5.862, 8.442, 22.318], [1.996, 0.755, 16.107], [7.608, 1.78, 21.832], [5.721, 3.041, 20.227], [9.433, 9.668, 18.368], [9.364, 4.629, 23.843], [9.374, 8.312, 20.165], [7.614, 4.306, 22.027], [4.061, 8.115, 18.097], [5.726, 9.841, 17.552], [9.085, 3.882, 16.534], [4.559, 6.659, 15.586], [8.799, 1.484, 15.749], [6.447, 8.205, 15.83], [2.714, 1.065, 14.245], [1.278, 0.321, 13.48], [0.487, 7.709, 15.412], [8.551, 6.546, 16.295], [1.882, 4.03, 14.213], [2.349, 2.741, 16.242], [5.456, 0.809, 12.647], [2.359, 0.233, 19.928], [7.866, 4.962, 15.89], [7.968, 0.562, 17.88], [4.757, 2.892, 15.414], [0.12, 5.528, 14.172]]}, "run_times": ["melt and quench of 2 cells with the learned potential PET-MAD, 64 runs (161 atoms): 2,512 to 5,317 s each on 4 vCPUs (AMD EPYC, Intel Xeon).", "r²SCAN relaxation, 128 runs (161 atoms): 124 to 1,238 s each on 16 vCPUs (AMD EPYC, Intel Xeon).", "HSE06 single point, 4 runs (161 atoms): 548 to 778 s each on 16 vCPUs (AMD EPYC, Intel Xeon)."]}